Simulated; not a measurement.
{"formula": "C12H7CeN2O7", "space_group": "Cc", "property": "band gap", "method": {"name": "HSE06, without phonons or spin–orbit coupling", "program": "dft", "known_error": "We have no test on such magnets, and in our tests on 44 magnetic insulators of 3d metals HSE06 missed the measured gap by 0.7 eV on average."}, "notes": ["Coordinates of k are in the reciprocal axes of the conventional cell.", "The remaining notes are on the crystal's structure and ground state.", "r²SCAN leaves the 4f electron of trivalent Ce at the Fermi level, which can make an insulator a metal. A partly filled 4f shell has several states in r²SCAN, and a calculation can end in one that is up to 0.1 eV per atom above the lowest.", "r²SCAN+rVV10 can choose the wrong magnetic order, or give one to a crystal that really has none."], "caution": "The crystal's structure or ground state is in some doubt; see the notes after the results.", "structure": {"cell": {"a": 17.427, "b": 10.584, "c": 6.764, "beta": 111.08}, "sites": [["Ce", "4a", 0.0011, 0.2486, -0.0044], ["C", "4a", 0.0086, 0.4443, 0.4053], ["C", "4a", 0.0746, 0.0005, 0.7884], ["C", "4a", 0.0903, 0.4569, 0.5786], ["C", "4a", 0.137, 0.3513, 0.6699], ["C", "4a", 0.1527, 0.0727, 0.3417], ["C", "4a", 0.193, 0.4036, 0.2754], ["C", "4a", 0.2119, 0.2688, 0.3305], ["C", "4a", 0.2146, 0.3696, 0.8168], ["C", "4a", 0.2291, 0.0174, 0.4475], ["C", "4a", 0.2449, 0.4921, 0.8707], ["C", "4a", 0.2926, 0.2169, 0.4259], ["C", "4a", 0.2989, 0.089, 0.487], ["O", "4a", 0.0074, 0.0545, 0.187], ["O", "4a", 0.0801, 0.1138, 0.8496], ["O", "4a", 0.3198, 0.4972, 0.5167], ["O", "4a", 0.3588, 0.2841, 0.4539], ["O", "4a", 0.4149, 0.2798, 0.095], ["O", "4a", 0.4659, 0.9573, 0.844], ["O", "4a", 0.4874, 0.1637, 0.8237], ["N", "4a", 0.1169, 0.4252, 0.1338], ["N", "4a", 0.1455, 0.1943, 0.2853], ["H", "4a", 0.1122, 0.2578, 0.6233], ["H", "4a", 0.2323, 0.0806, 0.9953], ["H", "4a", 0.2543, 0.2914, 0.8939], ["H", "4a", 0.3429, 0.4086, 0.5035], ["H", "4a", 0.3593, 0.0487, 0.5665], ["H", "4a", 0.3925, 0.3649, 0.0614], ["H", "4a", 0.4386, 0.2574, -0.0108]], "relaxed_in": "r²SCAN+rVV10", "starting_structure": "a measured one from the Crystallography Open Database"}, "values": {"band_gap_eV": 2.28, "gap_type": "direct", "valence_top_at": "zone-boundary point k = (0.5, 0.5, 0)", "conduction_bottom_at": "zone-boundary point k = (0.5, 0.5, 0)", "least_direct_gap_eV": 2.28}, "ground_state": {"method": "r²SCAN+rVV10", "program": "dft", "energy_above_hull_meV_per_atom": 184, "band_gap_eV": 0.15, "magnetic_order": "ferromagnetic", "kind_of_order_is_decided_in_this_method": false}, "notes_on_the_results": {"notes": ["Both edges belong to the majority spin.", "The valence bands are as high at the zone-boundary point k = (0.5, 0.5, −0.5), to within 0.01 eV.", "The remaining notes are on the crystal's structure and ground state.", "The magnetic order is undecided, since the lowest states are too close to rank with confidence.", "The magnetic order is in doubt, since the runs that ranked the orders may have filled the orbitals differently.", "The electrons can settle in several states here, whose bands differ. The runs for r²SCAN+rVV10's bands were checked against the state that gives the energy, by their energy and their gap on its k-mesh.", "A further r²SCAN+rVV10 start on the same structure and k-points, with the DFT code's light search for a lower state, ended at the same energy. That search tries few states, and is no full test of this one's stability, so there may be a lower one, with other bands."]}, "run_times": {"this_property": ["HSE06 single point with band energies (58 atoms, 12 k-points, bands at 4 k-points, spin-polarised): 44 min on 16 vCPUs (Intel Xeon).", "HSE06 single point with band energies (58 atoms, 12 k-points, bands at 4 k-points, spin-polarised): 10 min on 32 vCPUs (Intel Xeon).", "PBEsol+U single point, 2 runs (58 atoms, 9 k-points, spin-polarised): 20 s to 2.8 min each on 16 vCPUs (Intel Xeon).", "PBEsol+U search for the lowest filling of the orbitals (58 atoms, 9 k-points, spin-polarised, light settings): 2.5 min on 16 vCPUs (Intel Xeon).", "Together these used 19 vCPU-hours."]}}